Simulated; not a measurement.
{"material": "amorphous Si₆₁Sr₂₁Ge₁₈ oxide", "family": "silicate glasses and oxynitrides", "design": {"base": "Si", "second": "Ge", "second_percent": 18, "third": "Sr", "third_percent": 21, "fourth": null, "fourth_percent": 0, "nitrogen": 0}, "nominal_atomic_percent": {"Ge": 6.45, "O": 64.16, "Si": 21.86, "Sr": 7.53}, "method": "One cell of this glass, which learned potentials quenched from the melt and DFT then relaxed. One cell's values scatter about the glass's. Springs kept the hot anions from pairing. So fast a quench leaves more disorder than a real glass has, and the composition may really crystallise or unmix. VASP then calculated the cells in r²SCAN+rVV10 at one k-point, without spin. A cell counts as relaxed if no force is over 0.15 eV/Å. A learned potential proposes how the ions follow a strain or a field, and directions in which it slides are pinned. That can leave one cell's modulus a fifth too high. The moduli are Voigt's averages, an upper bound. Neighbours are counted within 1.32 times the cation's usual distance to its three nearest anions, and their means are over the cations. The mean bond length averages each kind of bond's median. The formation energy is from the elements' crystals and molecules, whose runs had their own cutoff and k-meshes, with no correction. The electrons' responses are plain r²SCAN's. The spectrum is of independent electrons on a finer mesh, with the empty bands raised by HSE06's shift. Tauc's line is fitted where α is 30,000 to 200,000 per cm, and no gap is given where it ends well below the cells' lowest transitions. The index is at 633 nm, from ε∞ in a finite field, with that spectrum's dispersion.", "check_against_measurements": {"summary": "Against measurements on dense films and bulk glasses of oxides and oxynitrides, this method's mean error, and its root-mean-square error in a change, were: density 1% low and 5% (45 cases); Young's modulus 18% low and 21% (29 cases); index 1% high and 3% (34 cases); dielectric constant κ 3% low and 37% (76 cases); Tauc gap 13% low and 23% (31 cases, and 1 with no value). Over amorphous materials of all sorts, they were 1% high and 2% for 50 bond lengths, and 1% high and 13% for 53 coordination numbers. No formation energy or thermal conductivity was compared.", "properties": {"density": {"bar": "met", "least_change_taken_as_resolved": "12%"}, "Young's modulus": {"bar": "missed, with an error in a change of 21% (23% among films), against a bar of 11% and 64% for predicting no change", "least_change_taken_as_resolved": "26%"}, "refractive index": {"bar": "missed, with an error in a change of 4.1% among films, against a bar of 3.5% and 19% for predicting no change", "least_change_taken_as_resolved": "7%"}, "dielectric constant κ": {"bar": "missed, with an error in a change of 37% (45% among films), against a bar of 15% and 90% for predicting no change", "least_change_taken_as_resolved": "57%"}, "Tauc gap": {"bar": "missed, with an error in a change of 23%, against a bar of 9% and 39% for predicting no change", "least_change_taken_as_resolved": "26%"}, "mean bond length": {"bar": "missed, with an error in a change of 2.7% among films, against a bar of 2% and 22% for predicting no change", "least_change_taken_as_resolved": "4%"}, "mean coordination number": {"bar": "missed, with an error in a change of 13% (15% among films), against a bar of 10% and 69% for predicting no change", "least_change_taken_as_resolved": "17%"}}}, "atoms_in_the_cell": {"Ge": 7, "O": 65, "Si": 22, "Sr": 7}, "density_g_per_cm3": 3.274, "youngs_modulus_gpa": 79.246, "mean_coordination": 4.639, "mean_bond_length_angstrom": 1.945, "formation_energy_ev_per_atom": -2.824, "bulk_modulus_gpa": 55.86, "shear_modulus_gpa": 31.358, "failures": [], "structure_from_the_learned_potential": {"cubic_cell_side_angstrom": 11.24, "positions_angstrom": {"Ge": [[9.876, 0.812, 10.024], [1.591, 2.085, 6.229], [4.405, 8.832, 1.745], [8.693, 10.101, 5.878], [0.353, 10.861, 4.497], [9.407, 4.68, 5.431], [4.888, 1.167, 3.701]], "O": [[9.62, 3.024, 6.133], [5.872, 6.67, 4.642], [8.351, 10.221, 2.333], [7.291, 2.764, 7.025], [4.18, 10.834, 4.386], [3.251, 1.585, 3.04], [5.939, 5.187, 0.058], [3.919, 8.913, 8.857], [9.598, 0.111, 0.383], [6.507, 8.994, 8.376], [4.481, 8.124, 0.146], [2.239, 7.334, 10.241], [8.581, 7.245, 0.653], [6.242, 4.282, 8.904], [1.721, 9.849, 5.008], [5.57, 4.671, 6.456], [0.693, 9.798, 10.988], [1.92, 3.736, 5.792], [6.98, 0.084, 0.332], [0.509, 1.272, 5.143], [7.827, 4.101, 2.225], [7.499, 9.553, 4.716], [10.226, 4.733, 3.885], [4.626, 6.486, 9.331], [4.433, 10.655, 1.0], [7.739, 5.056, 5.051], [4.985, 10.863, 7.207], [9.943, 5.693, 6.67], [3.575, 5.69, 4.899], [5.11, 1.823, 11.116], [3.763, 8.297, 4.925], [6.314, 0.21, 3.163], [2.928, 1.036, 6.506], [8.881, 2.087, 9.544], [0.974, 2.32, 1.937], [4.304, 7.111, 2.61], [2.389, 4.145, 3.236], [3.949, 4.025, 9.908], [8.244, 1.731, 1.878], [0.617, 8.582, 8.597], [1.531, 11.057, 8.781], [10.327, 7.508, 3.976], [2.926, 9.363, 2.628], [7.928, 2.313, 4.383], [5.745, 2.589, 2.878], [10.229, 10.638, 9.053], [9.264, 4.996, 10.524], [1.031, 2.309, 7.908], [0.11, 10.659, 2.84], [4.851, 2.316, 7.758], [10.779, 7.169, 10.505], [10.386, 10.04, 5.495], [6.062, 8.902, 2.498], [7.025, 6.805, 7.016], [8.438, 7.245, 9.198], [5.297, 10.919, 9.718], [2.76, 1.71, 10.044], [3.218, 3.227, 0.977], [0.121, 6.057, 1.985], [1.087, 6.005, 4.609], [5.251, 1.672, 5.365], [0.231, 1.631, 10.262], [8.391, 0.521, 6.328], [0.758, 5.972, 8.434], [8.749, 8.83, 7.085]], "Si": [[7.362, 2.732, 2.916], [5.944, 3.492, 7.502], [11.049, 6.168, 3.531], [1.435, 1.37, 9.191], [3.764, 2.725, 10.812], [5.412, 0.195, 11.215], [3.78, 7.722, 9.969], [2.231, 4.853, 4.653], [5.184, 5.095, 9.919], [0.81, 7.149, 9.462], [9.195, 6.624, 10.558], [3.145, 9.644, 4.26], [6.555, 5.814, 5.845], [7.672, 7.943, 7.966], [2.423, 2.826, 2.331], [8.273, 0.227, 1.283], [4.529, 1.1, 6.693], [0.466, 9.972, 9.429], [8.273, 2.09, 5.94], [6.988, 10.011, 3.245], [4.32, 6.952, 4.223], [5.168, 9.893, 8.5]], "Sr": [[10.436, 4.128, 8.468], [10.511, 8.545, 1.564], [7.412, 3.303, 10.996], [0.029, 7.669, 6.314], [1.76, 0.068, 1.234], [10.396, 3.91, 1.504], [6.791, 6.307, 1.997]]}}, "structure_relaxed_by_dft": {"cubic_cell_side_angstrom": 11.213, "positions_angstrom": {"Ge": [[9.841, 0.792, 9.991], [1.572, 2.093, 6.206], [4.389, 8.816, 1.742], [8.668, 10.07, 5.885], [0.34, 10.84, 4.478], [9.398, 4.672, 5.419], [4.886, 1.174, 3.689]], "O": [[9.63, 3.012, 6.119], [5.861, 6.66, 4.628], [8.342, 10.185, 2.344], [7.302, 2.778, 7.018], [4.173, 10.814, 4.369], [3.244, 1.596, 3.039], [5.928, 5.178, 0.066], [3.885, 8.897, 8.825], [9.58, 0.079, 0.375], [6.481, 8.958, 8.357], [4.479, 8.116, 0.136], [2.237, 7.298, 10.227], [8.559, 7.227, 0.67], [6.24, 4.283, 8.883], [1.707, 9.833, 5.003], [5.548, 4.648, 6.428], [0.694, 9.763, 10.951], [1.885, 3.753, 5.785], [6.969, 0.081, 0.336], [0.492, 1.285, 5.111], [7.845, 4.098, 2.221], [7.468, 9.521, 4.728], [10.224, 4.726, 3.874], [4.63, 6.483, 9.297], [4.419, 10.634, 1.008], [7.728, 5.034, 5.028], [4.966, 10.83, 7.18], [9.918, 5.688, 6.667], [3.572, 5.669, 4.886], [5.104, 1.825, 11.09], [3.749, 8.281, 4.922], [6.313, 0.213, 3.157], [2.915, 1.05, 6.483], [8.849, 2.071, 9.506], [0.966, 2.311, 1.916], [4.279, 7.098, 2.599], [2.348, 4.15, 3.222], [3.941, 4.03, 9.879], [8.245, 1.722, 1.875], [0.627, 8.541, 8.569], [1.529, 11.028, 8.742], [10.271, 7.501, 3.963], [2.898, 9.343, 2.623], [7.936, 2.293, 4.376], [5.751, 2.597, 2.872], [10.203, 10.595, 9.007], [9.237, 4.972, 10.51], [1.013, 2.309, 7.889], [0.091, 10.643, 2.818], [4.855, 2.299, 7.754], [10.747, 7.15, 10.481], [10.361, 10.019, 5.494], [6.048, 8.878, 2.494], [7.013, 6.764, 7.008], [8.403, 7.215, 9.194], [5.285, 10.89, 9.693], [2.755, 1.712, 10.013], [3.207, 3.232, 0.972], [0.129, 6.069, 1.969], [1.086, 6.028, 4.592], [5.247, 1.681, 5.355], [0.226, 1.609, 10.243], [8.368, 0.517, 6.342], [0.757, 5.924, 8.43], [8.735, 8.792, 7.085]], "Si": [[7.369, 2.73, 2.915], [5.938, 3.482, 7.485], [11.021, 6.174, 3.515], [1.429, 1.366, 9.166], [3.759, 2.727, 10.785], [5.402, 0.195, 11.191], [3.771, 7.707, 9.941], [2.214, 4.858, 4.641], [5.181, 5.094, 9.892], [0.809, 7.116, 9.447], [9.167, 6.602, 10.544], [3.132, 9.628, 4.252], [6.54, 5.79, 5.824], [7.648, 7.908, 7.954], [2.41, 2.827, 2.324], [8.264, 0.212, 1.289], [4.518, 1.097, 6.674], [0.469, 9.938, 9.39], [8.274, 2.083, 5.936], [6.971, 9.979, 3.251], [4.306, 6.939, 4.214], [5.147, 9.866, 8.474]], "Sr": [[10.394, 4.107, 8.462], [10.491, 8.538, 1.554], [7.397, 3.291, 10.982], [0.03, 7.66, 6.3], [1.745, 0.07, 1.221], [10.39, 3.909, 1.492], [6.778, 6.291, 2.008]]}}, "run_times": ["melt and quench on the learned potential PET-MAD-S 1.6 (with VASP's single points, to correct its pressure), 6 runs (100 to 101 atoms): 5,412 to 9,518 s each on 4 vCPUs (AMD EPYC).", "r²SCAN+rVV10 relaxation in VASP, 6 runs (100 to 101 atoms): 281 to 3,084 s each on 16 vCPUs (AMD EPYC, Intel Xeon).", "r²SCAN response to a field in VASP, 4 runs (100 to 101 atoms): 821 to 1,958 s each on 16 vCPUs (AMD EPYC, Intel Xeon).", "r²SCAN+rVV10 force constants in VASP, 4 runs (100 to 101 atoms): 883 to 1,599 s each on 16 vCPUs (AMD EPYC, Intel Xeon).", "r²SCAN+rVV10 elastic constants in VASP, 5 runs (100 to 101 atoms): 788 to 1,385 s each on 16 vCPUs (AMD EPYC).", "HSE06 levels in VASP, 4 runs (100 to 101 atoms): 141 to 215 s each on 16 vCPUs (AMD EPYC).", "r²SCAN optical spectrum in VASP, 4 runs (100 to 101 atoms): 395 to 768 s each on 16 vCPUs (AMD EPYC).", "r²SCAN response to a field in VASP (again, by damped steps, as the Born charges had missed their sum rule), 3 runs (100 to 101 atoms): 2,199 to 8,484 s each on 16 vCPUs (AMD EPYC).", "r²SCAN+rVV10 elastic constants in VASP, with no result: 982 s on 16 vCPUs (AMD EPYC)."]}